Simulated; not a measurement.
{"material": "amorphous AlN", "defect": "Zr in place of Al", "method": "These results are calculated by density functional theory, in the hybrid HSE06 unless a key names another functional. The film is modelled by 6 periodic cells, with no surface, which were chosen from 12 for a low energy and a wide gap. First the learned potential PET-MAD-S 1.6 quenched them from the melt at about 100 K/ps, with springs to keep hot anions from pairing. r²SCAN then aged each by keeping whichever of over 100 local disturbances lowered it, and r²SCAN+rVV10 relaxed it to zero stress. Plain r²SCAN then relaxed its atoms once more. Each site is a random Al atom of a cell. The film only relaxes about the defect, and isn't melted or annealed with it, so an impurity that was there during growth may be bonded otherwise. Our plane-wave PAW DFT code relaxed each charge at fixed volume and spin, first in r²SCAN (500 eV) from distorted starts and from the neighbouring charges' structures, and then in HSE06 (450 eV) from the best of those, at the k-point (¼, ¼, ¼), with Γ too for the band edges. Spin–orbit coupling and zero-point motion are left out. Charged cells have Kumagai and Oba's correction, and vertical levels that of Gake et al., both in our own code, with the film's dielectric constants from perturbation theory in r²SCAN, at Γ in one to three of its cells.", "known_error": "In our tests, mostly on vacancies, H and main-group guests in oxides and nitrides, a site's thermodynamic level in HSE06 moved by 0.05 eV in VASP at the same structures (root mean square), by 0.2 in a cell four times as large, and by 0.2 with 60% more starts, which moved a mean of six sites by 0.1. Most hardly moved, and a few by 1 eV or more. Those starts moved HSE06's vertical levels by 0.4 eV, and formation energies in both HSE06 and r²SCAN by 0.2, apart from two sites in Si₃N₄. Where we compared them, HSE06's gaps of such cells lay from about 1.5 eV under measured ones (SiO₂ and AlN) to about 1 over (Nb₂O₅), so whether a level near an edge is in a real film's gap isn't settled.", "check_against_measurements": "We found no measured level of an identified defect in an amorphous nitride. In HSE06, eleven vertical levels in amorphous oxides were 0.9 eV from measured absorption, photoemission and detrapping energies (root mean square), which misses our bar of 0.6, though an absorption also has the attraction that these leave out. The error in a change was 1.2 eV, against 2.1 for predicting none. HSE06's thermodynamic levels in two silicate glasses failed against redox potentials in melts: under 80% of pairs were in order, and changes were worse than predicting none. A melt compensates each charge and these cells don't, and the errors follow the defect's charge, by about 1 eV for each unit.", "definitions": "A level is the Fermi level at which two relaxed charges are equal in energy, whatever barrier lies between them. A vertical level keeps the atoms of its first charge, and has no attraction between electron and hole. Each method's edges are its own highest filled and lowest empty levels of the same cell with nothing added. They can be tail states, and they and the film's own traps can lie on the miscoordinated atoms that a fast quench leaves. U is the level at which a charge gains an electron less that at which it loses one. It is given only at sites where every carrier is on or beside the defect, and the spin on the Zr changes in both steps with no bond between anions made or broken, so its mean needn't be the difference of the mean levels. A carrier counts as spread if under about half of it lies in a sphere of 15 atoms' volume. So small a cell can't hold a shallow, hydrogen-like state. A state with no unpaired electron is spin-restricted. Each method has its own state of each charge, which is the lowest that it found, except that one with a spread carrier has to be 0.7 eV lower to count, and one with a carrier trapped elsewhere 0.5 eV. Charges that weren't tried can be lower, as the film itself can trap further carriers. A bond is any contact within 0.45 Å of the covalent radii's sum that no third atom bridges at over 80°. Formation energies have the Fermi level at the method's own valence edge, and exchange atoms with ω-Zr and fcc Al. They leave out what the glass itself gained, where undoing the defect shows a gain. If the Zr held all the change, its formal valence would be the charge plus 3. An atom's spin or share is that in its Voronoi cell.", "charges_tried": ["+1", "0", "−1"], "site": "4 of 6", "place_angstrom": [1.31, 8.48, 9.44], "bonds_of_the_Al_that_was_there_in_r2scan": "N at 1.94, N at 1.96, N at 2.06, N at 2.12, N at 2.31 Å", "the_host_cells_atoms_by_number_of_bonds_in_r2scan": {"Al": {"3": 1, "4": 46, "5": 7}, "N": {"3": 2, "4": 48, "5": 4}}, "structure_before_relaxing_made_from_the_r2scan_host": {"lattice_angstrom": [[10.64, 0.032, 0.076], [0.032, 10.43, -0.013], [0.077, -0.012, 10.576]], "positions_angstrom": {"Al1": [0.08, 3.07, 1.51], "Al2": [3.07, 3.38, 2.06], "Al3": [7.61, 7.32, 9.14], "Al4": [1.9, 0.42, 2.37], "Al5": [6.91, 9.7, 7.5], "Al6": [1.07, 4.01, 9.24], "Al7": [3.05, 5.89, 10.3], "Al8": [10.5, 1.34, 9.67], "Al9": [6.31, 9.8, 10.33], "Al10": [8.02, 2.43, 0.24], "Al11": [1.27, 5.25, 1.97], "Al12": [1.9, 6.52, 4.48], "Al13": [4.07, 3.33, 9.37], "Al14": [9.0, 4.56, 8.73], "Al15": [5.57, 10.04, 2.49], "Al16": [0.2, 6.33, 6.88], "Al17": [3.34, 9.03, 0.44], "Al18": [6.84, 1.03, 5.59], "Al19": [6.19, 1.98, 8.67], "Al20": [9.83, 1.32, 5.18], "Al21": [0.32, 9.42, 4.92], "Al22": [7.14, 7.57, 1.67], "Al23": [8.48, 9.58, 3.5], "Al24": [8.55, 4.41, 5.58], "Al25": [6.03, 8.56, 4.52], "Al26": [3.07, 5.5, 7.19], "Al27": [9.64, 6.77, 3.81], "Al28": [3.93, 2.73, 6.53], "Al29": [3.9, 0.07, 8.43], "Al30": [5.58, 2.26, 0.91], "Al31": [10.1, 0.77, 2.19], "Al32": [7.27, 4.97, 2.44], "Al33": [9.98, 9.31, 7.76], "Al34": [0.58, 8.18, 1.86], "Al35": [7.62, 2.28, 3.06], "Al36": [5.61, 3.94, 4.78], "Al37": [4.65, 7.67, 8.6], "Al38": [6.13, 4.9, 7.8], "Al39": [6.55, 5.11, 10.47], "Al40": [1.56, 1.09, 7.09], "Al41": [4.76, 6.52, 5.56], "Al42": [9.36, 9.02, 0.22], "Al43": [3.12, 8.49, 3.56], "Al44": [0.72, 3.85, 6.39], "Al45": [4.42, 5.67, 2.53], "Al46": [8.21, 7.48, 5.93], "Al47": [4.45, 10.44, 5.56], "Al48": [2.36, 1.4, 10.29], "Al49": [4.65, 2.03, 3.53], "Al50": [9.65, 6.08, 0.57], "Al51": [1.67, 2.32, 4.13], "Al52": [2.36, 8.47, 6.65], "Al53": [8.63, 2.49, 7.47], "N54": [3.01, 5.25, 1.38], "N55": [9.71, 9.47, 2.03], "N56": [10.6, 0.18, 6.51], "N57": [4.95, 9.48, 0.95], "N58": [7.79, 4.22, 7.28], "N59": [4.72, 4.62, 6.38], "N60": [1.64, 5.47, 5.97], "N61": [10.68, 4.83, 8.02], "N62": [0.83, 1.36, 0.94], "N63": [3.75, 7.24, 6.98], "N64": [3.74, 6.7, 3.94], "N65": [1.8, 8.37, 4.89], "N66": [5.96, 6.11, 1.59], "N67": [8.29, 8.37, 7.62], "N68": [3.0, 1.65, 3.05], "N69": [4.53, 3.91, 3.27], "N70": [0.29, 4.58, 0.42], "N71": [9.78, 2.97, 5.95], "N72": [6.18, 9.81, 5.86], "N73": [5.14, 1.95, 5.31], "N74": [9.07, 2.22, 1.83], "N75": [2.22, 9.07, 2.0], "N76": [7.67, 8.48, 10.61], "N77": [9.43, 6.05, 5.59], "N78": [1.22, 3.64, 2.88], "N79": [6.49, 6.97, 5.33], "N80": [6.93, 3.66, 1.12], "N81": [2.08, 2.57, 5.98], "N82": [2.85, 4.7, 8.9], "N83": [5.98, 6.44, 8.87], "N84": [4.34, 1.9, 8.16], "N85": [7.38, 3.95, 4.11], "N86": [0.79, 7.99, 7.64], "N87": [1.35, 2.11, 8.81], "N88": [9.18, 2.68, 9.31], "N89": [6.01, 1.41, 2.54], "N90": [8.37, 5.76, 9.91], "N91": [7.35, 1.2, 7.38], "N92": [10.2, 10.01, 9.45], "N93": [0.72, 6.65, 3.0], "N94": [8.64, 6.3, 2.25], "N95": [5.84, 3.79, 9.25], "N96": [2.64, 10.11, 9.72], "N97": [5.47, 9.42, 8.65], "N98": [0.48, 0.73, 3.77], "N99": [3.13, 7.59, 9.82], "N100": [10.71, 7.64, 0.24], "N101": [6.7, 1.21, 10.29], "N102": [3.04, 10.24, 6.79], "N103": [3.68, 2.52, 0.43], "N104": [9.35, 8.5, 4.69], "N105": [8.22, 0.94, 4.32], "N106": [6.93, 8.87, 2.96], "N107": [4.47, 9.58, 3.95], "Zr108": [1.31, 8.48, 9.44]}}, "gap_in_hse06_ev": 3.6, "gap_in_r2scan_ev": 2.86, "levels": [{"charges": "+1/0", "above_valence_edge_in_hse06_ev": 3.06, "below_conduction_edge_in_hse06_ev": 0.54, "above_valence_edge_in_r2scan_ev": 2.43}, {"charges": "0/−1", "above_valence_edge_in_hse06_ev": 3.65, "below_conduction_edge_in_hse06_ev": -0.04, "above_valence_edge_in_r2scan_ev": 3.09, "notes_on_hse06": ["Here it lies above the conduction edge, so charge −1 is at best metastable."]}], "vertical_levels": [{"from_charge": "+1", "to_charge": "0", "above_valence_edge_in_hse06_ev": 3.94, "below_conduction_edge_in_hse06_ev": -0.34, "notes_on_hse06": ["Here it lies within the conduction band."]}, {"from_charge": "0", "to_charge": "+1", "above_valence_edge_in_hse06_ev": 1.94, "below_conduction_edge_in_hse06_ev": 1.66}, {"from_charge": "−1", "to_charge": "0", "above_valence_edge_in_hse06_ev": 2.8, "below_conduction_edge_in_hse06_ev": 0.81}], "u_by_charge_in_hse06_ev": {"0": 0.58}, "gained_by_the_glass_itself_in_hse06_ev": 0.15, "gained_by_the_glass_itself_in_r2scan_ev": 0.15, "states_in_hse06": [{"charge": "+1", "unpaired_electrons": 0, "lowest_of_the_charges_tried_at_fermi_levels": "below 3.06 eV", "formation_energy_in_r2scan_ev": -2.28, "correction_included_in_hse06_ev": 0.4, "bonds_of_the_added_Zr": "N at 2.06, N at 2.06, N at 2.20, N at 2.25, N at 2.28 Å", "unpaired_electrons_tried_in_either_method": [0], "starts": {"HSE06": 1, "r²SCAN": 8}, "largest_force_ev_per_angstrom": 0.014, "relaxed_positions_of_atoms_that_moved_over_0.15_angstrom": {"Al22": [6.54, 7.88, 1.46], "N57": [5.15, 9.21, 1.02], "N94": [8.85, 5.97, 2.36], "N96": [2.81, 10.18, 9.83]}}, {"charge": "0", "unpaired_electrons": 1, "carriers": "on or beside the defect", "lowest_of_the_charges_tried_at_fermi_levels": "above 3.06 eV", "formation_energy_in_r2scan_ev": 0.15, "bonds_of_the_added_Zr": "N at 2.09, N at 2.09, N at 2.22, N at 2.38, N at 2.41 Å", "atoms_with_most_spin": [{"atom": "Zr108", "spin": 0.41}, {"atom": "Al7", "spin": 0.24, "from_the_added_atom_angstrom": 3.0, "bonds": "N at 1.79, N at 1.81, N at 1.88 Å"}], "unpaired_electrons_tried_in_either_method": [1], "starts": {"HSE06": 1, "r²SCAN": 9}, "largest_force_ev_per_angstrom": 0.016, "relaxed_positions_of_atoms_that_moved_over_0.15_angstrom": {"Al7": [2.87, 5.92, 10.27], "Al17": [3.49, 9.03, 0.48], "Al22": [6.53, 7.9, 1.46], "Al50": [9.59, 5.97, 0.67], "N57": [5.17, 9.25, 1.04], "N94": [8.86, 5.93, 2.38], "N96": [2.83, 10.17, 9.83], "N99": [3.4, 7.58, 9.9], "N100": [10.57, 7.58, 0.39], "Zr108": [1.35, 8.34, 9.5]}}, {"charge": "−1", "unpaired_electrons": 0, "carriers": "on or beside the defect", "formation_energy_in_r2scan_ev": 3.24, "correction_included_in_hse06_ev": -0.02, "bonds_of_the_added_Zr": "N at 2.10, N at 2.11, N at 2.25, N at 2.46, N at 2.59 Å", "other_minima": [{"uncorrected_energy_over_this_in_hse06_ev": 0.18, "unpaired_electrons": 2, "carriers": "some trapped elsewhere in the film"}], "unpaired_electrons_tried_in_either_method": [0, 2], "starts": {"HSE06": 2, "r²SCAN": 15}, "largest_force_ev_per_angstrom": 0.039, "relaxed_positions_of_atoms_that_moved_over_0.15_angstrom": {"Al7": [2.76, 5.97, 10.22], "Al17": [3.51, 9.03, 0.47], "Al22": [6.52, 7.9, 1.46], "Al50": [9.58, 5.98, 0.67], "N57": [5.17, 9.27, 1.05], "N94": [8.84, 5.93, 2.39], "N96": [2.84, 10.17, 9.83], "N99": [3.5, 7.59, 9.92], "N100": [10.5, 7.6, 0.39], "Zr108": [1.38, 8.21, 9.51]}}]}